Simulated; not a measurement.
{"step": "acac* + H2O* → Hacac* + OH*", "abbreviations": {"Hacac": "acetylacetone (enol), C5H8O2", "acac": "acetylacetonate, C5H7O2"}, "face": "Co(0001)", "about": "Part of a network of reactions for the thermal atomic layer deposition of Co on itself. The slab was cut from the crystal at rev-vdW-DF2's lattice (a = 2.478, c = 4.003 Å), and is 6.0 Å thick, with its lowest 50% of atoms held. It's a magnet in rev-vdW-DF2, with up to 1.7 μB on an atom, and the learned potentials that proposed its structures take no spin. In rev-vdW-DF2's tests of this slab with Cl, CO and an adatom, a finer k-mesh than the energies' moved an energy of adsorption by up to 0.02 eV (1.2%), a wider cell (where the site was the same) by 0.01 eV (0.7%), and more held layers by 0.02 eV (0.9%), where the percentages are of those energies' mean size. r²SCAN+rVV10 makes the clean slab a stronger magnet than rev-vdW-DF2 does (1.80 μB an atom against 1.67), and can stand apart on it: counted from CH₄ and H₂, it puts a C atom 0.67 eV higher, against at most 0.13 on the pure metals without spin.", "method": "Plane-wave PAW DFT in our DFT code. rev-vdW-DF2 made the structures and vibrations, from starts that learned potentials proposed, and r²SCAN+rVV10, optB88-vdW and RPBE are single points on those structures. optB88-vdW is close kin to rev-vdW-DF2, so their agreement shows little, and RPBE has no dispersion, so it binds large fragments too weakly. A star marks what is adsorbed. Each fragment is alone in its cell on a clean face, where a film that grows is crowded and rough. Energies are electronic, with no zero-point energy unless they say so. The slab is Co64, with its lowest 32 atoms held, in a cell of 0.85 nm² by 22.5 Å, with a dipole correction. Its k-mesh is 2×2 shifted for structures and 3×3 shifted for energies, which are extrapolated from a Gaussian smearing of 0.2 eV. Each energy had a search for lower electronic states. rev-vdW-DF2's also tested for a magnet, and the other methods have spin only where it found one. Wavenumbers are with the slab held still, so by the reduced mass the stretch of a bond to one of its atoms is too low, by up to about half where that atom is much the lighter. Reactants and products are each at their lowest found, and apart, from runs that aren't among those timed here. Atoms count as bonded within 1.22 times the sum of their covalent radii plus 0.1 Å, and hollows of different stacking aren't told apart.", "search": "The learned potential PET-MAD began 18 scans and 40 guesses with the bonds half made, and refined the lowest, which it also tried at 24 other places. Another learned potential climbed from 32 copies of the lowest tops. DFT tried 4 of the lowest paths, and a lower one may exist. Moves between sites and conformers are taken to be faster than the step. One calculator jumped between all these structures, which is the likely cause of any warning on its trajectory's energy.", "known_errors": ["Against 15 barriers of small molecules on Ru, Rh, Ir and NiAl, derived from measurements (three are those of functionals that match molecular beams, one of them RPBE), the mean absolute error was 0.41 eV (46% of the mean size) in rev-vdW-DF2, 0.50 (55%) in r²SCAN+rVV10, 0.35 (39%) in optB88-vdW and 0.16 (18%) in RPBE. On average rev-vdW-DF2 put the 7 from the gas 0.56 eV (77%) too low, the 5 splittings on the surface 0.29 eV (31%) too low and the 3 recombinations 0.28 eV (22%) too high. In rev-vdW-DF2, 29 differences between them of over 0.2 eV (0.87 on average) were 58% off, and 86% had the right sign. So rev-vdW-DF2 missed our pass mark (0.2 eV and 25%, with differences under 50% off and 85% right in sign). RPBE met it. Trends between faces are barely tested. No measured case had a halogen, a precursor or a large ligand, or was on Mo or a silicide.", "A random 162 steps were searched again on PET-MAD alone, about three times as hard and from another seed. In rev-vdW-DF2 its top was over 0.1 eV lower (about 14% of a typical barrier) in 24, and that much higher in 11. Only 10 of the lower ones were converged saddles that lead to the products, and those were at most 0.5 eV lower.", "As a test of the program alone, VASP made r²SCAN+rVV10 single points on the same structures for 1099 steps of smaller fragments without spin. Its barriers differed from our DFT code's by a mean 0.004 eV (0.6% of their mean size), and by at most 0.03."], "outcome": "The top is a saddle that was converged on DFT's forces, with a negative curvature along its mode. DFT relaxations from its two sides gave the structures before and after it. Those could stop at 0.05 eV/Å, so either may be a shelf and no true minimum.", "top_above_the_reactants_eV": {"rev-vdW-DF2": 0.3, "r²SCAN+rVV10": 0.62, "optB88-vdW": 0.28, "RPBE": 0.52, "range": "0.34 eV, 79% of their mean size (0.34 eV without RPBE)"}, "reaction_energy_eV": {"rev-vdW-DF2": 0.01, "r²SCAN+rVV10": 0.01, "optB88-vdW": 0.02, "RPBE": 0.2, "range": "0.19 eV, of values near zero (0.01 eV without RPBE)", "signs": "too near zero to tell"}, "rates": {"about": "By transition-state theory, at kT/h over the highest in free energy of the top and the two sides, with no tunnelling, diffusion or count of equivalent paths. Where two fragments meet, a constant is per site, and is to be multiplied by both coverages. The adsorbate's atoms vibrate harmonically on a rigid slab, with imaginary modes and those under 50 cm⁻¹ raised to that, which understates the entropy of what is loosely bound.", "°C": [200, 300, 400], "forward": {"rev-vdW-DF2_zero_point_change_to_the_top_eV": -0.09, "rev-vdW-DF2_prefactor_over_the_top_at_300_°C_per_s": "6.7e+11", "log10_rate_constant_per_s": {"rev-vdW-DF2": [9.6, 9.9, 10.2], "r²SCAN+rVV10": [6.2, 7.1, 7.8], "optB88-vdW": [9.8, 10.1, 10.3], "RPBE": [7.2, 8.0, 8.6], "range": [3.6, 3.0, 2.5], "range_without_RPBE": [3.6, 3.0, 2.5]}}, "backward": {"rev-vdW-DF2_zero_point_change_to_the_top_eV": -0.1, "rev-vdW-DF2_prefactor_over_the_top_at_300_°C_per_s": "8.7e+12", "log10_rate_constant_per_s": {"rev-vdW-DF2": [10.9, 11.2, 11.5], "r²SCAN+rVV10": [7.5, 8.5, 9.2], "optB88-vdW": [11.2, 11.5, 11.7], "RPBE": [10.6, 11.0, 11.3], "range": [3.7, 3.0, 2.5], "range_without_RPBE": [3.7, 3.0, 2.5]}}}, "in_rev-vdW-DF2": {"apart": {"acac*": "C to 1 Co (×2); O to 2 Co (×2); C to 2 Co", "H2O*": "O to 1 Co", "Hacac*": "C to 1 Co (×2); O to 2 Co; C to 2 Co", "OH*": "O to 3 Co"}, "along_the_path": {"before": {"eV_against_the_top_on_the_structures_mesh": -0.17, "parting_O15–H16_Å": 1.02, "forming_O6–H16_Å": 1.57, "bonded": "C to 1 Co (×3); O to 1 Co (×2); O to 2 Co"}, "top": {"eV_against_the_top_on_the_structures_mesh": 0.0, "parting_O15–H16_Å": 1.29, "forming_O6–H16_Å": 1.15, "bonded": "C to 1 Co (×3); O to 1 Co (×2); O to 2 Co"}, "after": {"eV_against_the_top_on_the_structures_mesh": -0.13, "parting_O15–H16_Å": 1.74, "forming_O6–H16_Å": 1.01, "bonded": "C to 1 Co (×3); O to 1 Co; O to 2 Co (×2)"}}, "at_the_top": {"bonds_to_the_slab_Å": {"C5–Co(s)": [2.2], "O6–Co(s)": [2.08], "C7–Co(s)": [2.09], "C9–Co(s)": [2.01], "O14–Co(s)": [1.98, 2.07], "O15–Co(s)": [1.98]}, "own_bonds_Å": {"C1–C5": 1.51, "C5–O6": 1.38, "C5–C7": 1.41, "C7–C9": 1.48, "C9–C10": 1.51, "C9–O14": 1.39, "O6–H16": 1.15}, "bader_charge_e": -1.22, "bader_charges_e": {"C1": 0.02, "C5": 0.44, "O6": -1.12, "C7": -0.13, "C9": 0.4, "C10": 0.02, "O14": -1.04, "O15": -1.15}, "work_function_eV": {"clean": 5.21, "with_it": 4.1}, "d_band_centre_of_the_bonded_atoms_when_clean_eV": -1.39, "moment_of_the_cell_μB": {"clean": 106.89, "with_it": 105.58}, "largest_move_of_a_slab_atom_Å": 0.17, "wavenumbers_cm-1": "494i 81 82 115 139 163 185 191 212 228 237 272 300 360 380 396 419 472 486 543 561 681 732 808 837 892 930 989 992 1011 1090 1146 1188 1276 1336 1353 1379 1409 1410 1415 1419 1433 1500 2892 2905 2970 2980 2989 3025 3031 3651", "structure_Å": "C1 0.00 0.00 2.99; H2 -0.05 0.33 4.04; H3 0.54 -0.95 2.94; H4 -1.03 -0.16 2.64; C5 0.72 1.06 2.18; O6 0.06 2.26 2.08; C7 2.12 1.03 2.06; H8 2.62 0.13 2.45; C9 3.01 2.21 1.92; C10 2.92 3.33 2.94; H11 1.89 3.70 3.01; H12 3.23 2.94 3.93; H13 3.59 4.16 2.66; O14 4.31 1.80 1.63; O15 -2.33 2.00 1.90; H16 -1.08 2.15 2.17; H17 -3.01 2.38 2.49; Co(s) 1.41 0.53 0.16; Co(s) 0.18 2.73 0.06; Co(s) 2.64 2.73 0.01; Co(s) 5.09 2.72 0.06; Co(s) 3.97 0.51 0.05; Co(s) -2.33 2.70 0.05"}}, "run_times": ["a search for a fragment's poses with the learned potential PET-MAD (78 atoms): 1,031 s on 16 vCPUs (Intel Xeon).", "a search for a step's saddles with the learned potential PET-MAD (81 atoms): 1,456 s on 16 vCPUs (AMD EPYC).", "rev-vdW-DF2 search for a saddle and its ends in our DFT code, with the learned potential PET-MAD choosing the steps, 2 runs (81 atoms): 1,217 to 2,536 s each on 16 vCPUs (AMD EPYC, Intel Xeon).", "rev-vdW-DF2 relaxation of a slab in our DFT code (64 atoms): 82 s on 16 vCPUs (Intel Xeon).", "rev-vdW-DF2 single point on a slab in our DFT code, with a search for lower electronic states, 3 runs (64 to 81 atoms): 138 to 491 s each on 16 vCPUs (Intel Xeon).", "r²SCAN+rVV10 single point on a slab in our DFT code, with a search for lower electronic states, 2 runs (64 to 81 atoms): 241 to 306 s each on 16 vCPUs (AMD EPYC, Intel Xeon).", "optB88-vdW single point on a slab in our DFT code, with a search for lower electronic states, 2 runs (64 to 81 atoms): 240 to 277 s each on 16 vCPUs (AMD EPYC, Intel Xeon).", "RPBE single point on a slab in our DFT code, with a search for lower electronic states, 2 runs (64 to 81 atoms): 124 to 526 s each on 16 vCPUs (AMD EPYC, Intel Xeon).", "searches for saddles and their ends with a learned potential, and not DFT (81 atoms): 18 s on one shared H100.", "rev-vdW-DF2 force constants of an adsorbate by finite differences in our DFT code, 3 runs (81 atoms): 788 to 3,815 s each on 16 vCPUs (AMD EPYC, Intel Xeon)."]}